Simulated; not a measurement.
{"series": "Loss of a proton from Ce(III) with n × phosphate, at a net charge of +3 − n", "what_changes": "the number of ligands, n", "about": "These values are gathered from the members' own records, and the series may have further members that aren't given here. A pair of members is compared in the methods that have both. The methods disagree on it if two put it in opposite orders, each by more than any stated margin, and it's otherwise too close to tell if one is within that margin. Signs are counted likewise. A percentage is null where the mean size is within the margin. Agreement between methods doesn't show that they're right.", "quantities": [{"quantity": "pKa, with 12 outer waters", "methods_and_checks": ["Single points in def2-TZVPD and SMD water, with any CCSD(T) in a local approximation (DLPNO) and near its basis limit, on B3LYP-D4's structures and vibrations of the lowest forms that a learned potential proposed, at 25 °C. Any CCSD(T) has ωB97M-V's outer waters. All methods share their arrangements, which scatter by about 6 kJ/mol a solute, so small differences between members may be chance. Against 183 pKa values of complexes and oxoacids that were measured, or follow from measured constants, ωB97M-V's values with 12 outer waters were 1.6 powers of ten off on average (26% of their mean size), with a mean error of −0.3. The other methods' average misses were: PBE0-D3(BJ) 2.2, r²SCAN-D4 2.6, CCSD(T) 2.1 (on 81). Between like-charged cases that differ only in the ion or the ligand, the 1548 changes were off by 55% of their measured mean size, and 90% of the 1221 of a power of ten or more had the right sign. Within one oxidation state, the 563 changes were off by 80% of their measured mean size, and 85% of the 362 of a power of ten or more had the right sign. The check of ωB97M-V, whose marks were 2 powers of ten, 50% and 85%, was missed. "], "members": [{"member": "n = 1", "note": "[Ce(H₂PO₄)(H₂O)₇]²⁺ + H₂O ⇌ [Ce(HPO₄)(H₂O)₈]⁺ + H⁺.", "ωB97M-V": 2.2, "PBE0-D3(BJ)": 3.3, "r²SCAN-D4": 0.0}, {"member": "n = 2", "note": "[Ce(H₂PO₄)₂(H₂O)₆]⁺ ⇌ [Ce(HPO₄)(H₂PO₄)(H₂O)₄] + 2 H₂O + H⁺.", "ωB97M-V": 10.5, "PBE0-D3(BJ)": 7.1, "r²SCAN-D4": 8.3}], "agreement": {"margin": 0.5, "all methods": {"on_each_member's_sign": {"agree": 1, "disagree": 0, "too_close_to_tell": 1}, "on_each_pair's_order": {"agree": 1, "disagree": 0}}, "PBE0-D3(BJ) against ωB97M-V": {"on_each_member's_sign": {"agree": 2, "disagree": 0}, "on_each_pair's_order": {"agree": 1, "disagree": 0}, "mean_difference": -1.15, "mean_absolute_difference_as_percent_of_the_mean_size": 35.4, "mean_absolute_difference_in_changes_between_members_as_percent_of_their_mean_size": 54.2}, "r²SCAN-D4 against ωB97M-V": {"on_each_member's_sign": {"agree": 1, "disagree": 0, "too_close_to_tell": 1}, "on_each_pair's_order": {"agree": 1, "disagree": 0}, "mean_difference": -2.2, "mean_absolute_difference_as_percent_of_the_mean_size": 34.6, "mean_absolute_difference_in_changes_between_members_as_percent_of_their_mean_size": 0.0}}}, {"quantity": "pKa, with no outer waters", "methods_and_checks": ["Single points in def2-TZVPD and SMD water, with any CCSD(T) in a local approximation (DLPNO) and near its basis limit, on B3LYP-D4's structures and vibrations of the lowest forms that a learned potential proposed, at 25 °C. Each species' form was chosen by ωB97M-V, allowing for outer waters, and so needn't be its lowest without them, or in another method. Against 184 pKa values of complexes and oxoacids that were measured, or follow from measured constants, ωB97M-V's values with no outer waters were 3.7 powers of ten off on average (61% of their mean size), with a mean error of −1.6. The other methods' average misses were: PBE0-D3(BJ) 3.7, r²SCAN-D4 3.6, LC-ωPBE-D3(BJ) 3.8, CCSD(T) 4.3 (on 98). Between like-charged cases that differ only in the ion or the ligand, the 1583 changes were off by 91% of their measured mean size, and 87% of the 1256 of a power of ten or more had the right sign. Within one oxidation state, the 564 changes were off by 118% of their measured mean size, and 85% of the 363 of a power of ten or more had the right sign. The check of ωB97M-V, whose marks were 2 powers of ten, 50% and 85%, was missed. "], "members": [{"member": "n = 1", "note": "[Ce(H₂PO₄)(H₂O)₇]²⁺ + H₂O ⇌ [Ce(HPO₄)(H₂O)₈]⁺ + H⁺.", "ωB97M-V": 2.0, "PBE0-D3(BJ)": 5.3, "r²SCAN-D4": 1.9, "LC-ωPBE-D3(BJ)": 5.7}, {"member": "n = 2", "note": "[Ce(H₂PO₄)₂(H₂O)₆]⁺ ⇌ [Ce(HPO₄)(H₂PO₄)(H₂O)₄] + 2 H₂O + H⁺.", "ωB97M-V": 2.5, "PBE0-D3(BJ)": 4.1, "r²SCAN-D4": 3.7, "LC-ωPBE-D3(BJ)": 3.6}], "agreement": {"margin": 0.5, "all methods": {"on_each_member's_sign": {"agree": 2, "disagree": 0}, "on_each_pair's_order": {"agree": 0, "disagree": 1}}, "PBE0-D3(BJ) against ωB97M-V": {"on_each_member's_sign": {"agree": 2, "disagree": 0}, "on_each_pair's_order": {"agree": 0, "disagree": 0, "too_close_to_tell": 1}, "mean_difference": 2.45, "mean_absolute_difference_as_percent_of_the_mean_size": 108.9, "mean_absolute_difference_in_changes_between_members_as_percent_of_their_mean_size": null}, "r²SCAN-D4 against ωB97M-V": {"on_each_member's_sign": {"agree": 2, "disagree": 0}, "on_each_pair's_order": {"agree": 0, "disagree": 0, "too_close_to_tell": 1}, "mean_difference": 0.55, "mean_absolute_difference_as_percent_of_the_mean_size": 28.9, "mean_absolute_difference_in_changes_between_members_as_percent_of_their_mean_size": null}, "LC-ωPBE-D3(BJ) against ωB97M-V": {"on_each_member's_sign": {"agree": 2, "disagree": 0}, "on_each_pair's_order": {"agree": 0, "disagree": 0, "too_close_to_tell": 1}, "mean_difference": 2.4, "mean_absolute_difference_as_percent_of_the_mean_size": 106.7, "mean_absolute_difference_in_changes_between_members_as_percent_of_their_mean_size": null}}}]}